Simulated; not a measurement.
{"formula": "SrLaAgSe2S", "space_group": "Cmcm", "property": "effective masses", "method": {"name": "r²SCAN+rVV10 without spin–orbit coupling or phonons, as the bare bands' conductivity masses, averaged over each edge's carriers at 300 K", "program": "The DFT code and BoltzTraP2 26.3.1", "known_error": "In our tests against HSE06 with spin–orbit coupling, r²SCAN's mean masses were 8% off for the electrons of 12 semiconductors and 13% off for the holes of nine, which were mostly too light."}, "notes": ["A carrier's mass is the harmonic mean over directions.", "The distance to the next band is the least at one k-point, among the states within 0.1 eV of the edge.", "Coordinates of k are in the reciprocal axes of the conventional cell.", "The remaining notes are on the crystal's structure and ground state.", "r²SCAN+rVV10 puts Cu's and Ag's filled d levels too high, so such a compound's gap is typically 0.6 to 1.1 eV too narrow, and can close."], "values": {"electron_mass_mₑ": 0.81, "electron_masses_by_direction_mₑ": {"along a": 0.55, "along b": 0.91, "along c": 1.3}, "electron_density_of_states_mass_mₑ": 0.85, "effective_density_of_conduction_states_at_300_K_per_cm3": 2e+19, "conduction_bottom_at": "zone-boundary point k = (0, 1, 0)", "distance_to_the_next_conduction_band_eV": 0.19, "hole_mass_mₑ": 1.2, "hole_masses_by_direction_mₑ": {"along a": 0.92, "along b": 1.3, "along c": 1.6}, "hole_density_of_states_mass_mₑ": 1.3, "effective_density_of_valence_states_at_300_K_per_cm3": 3.6e+19, "valence_top_at": "Γ", "distance_to_the_next_valence_band_eV": 0.0}, "structure": {"cell": {"a": 4.251, "b": 13.63, "c": 10.77}, "sites": [["Ag", "4c", 0, 0.4772, 0.25], ["Sr", "4c", 0, 0.7426, 0.25], ["La", "4a", 0, 0, 0], ["Se", "8f", 0, 0.352, 0.065], ["S", "4c", 0, 0.0852, 0.25]], "relaxed_in": "r²SCAN+rVV10", "starting_structure": "a calculated one from the Open Quantum Materials Database"}, "ground_state": {"method": "r²SCAN+rVV10", "program": "dft", "energy_above_hull_meV_per_atom": 26, "magnetic_order": "none"}, "run_times": {"this_property": ["r²SCAN+rVV10 single point with band energies, 6 runs (12 atoms, 48 k-points): from 9 s (bands at 42 k-points) to 22 s (bands at 320 k-points) on 16 vCPUs (AMD EPYC), summing to 1.8 min.", "BoltzTraP2, band interpolation and Boltzmann transport (12 atoms, 6 bands, 587 irreducible k-points): 10 s on 4 vCPUs (Intel Xeon).", "Together these used 29 vCPU-minutes."]}}